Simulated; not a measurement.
{"formula": "HfTi2Sn", "space_group": "Cmcm", "property": "electric field gradients and quadrupole couplings", "method": {"name": "r²SCAN", "program": "dft", "known_error": "In our tests on 74 crystals, none a known magnet or with a U, 83 quadrupole couplings lay typically 10% from the measured ones, but small ones can be far off, and in four salts with nearly degenerate d orbitals Fe's Mössbauer splittings were mostly 1.6 to 3 times too large."}, "notes": ["The gradients are for atoms at rest. Vzz is the tensor's principal value of largest size. A coupling is the size of eQVzz/h, for the isotope's tabulated quadrupole moment Q (Stone, IAEA, INDC(NDS)-0833, 2021).", "Spin–orbit coupling is left out, which can move the gradients at and beside Hf and Sn. In our tests it moved some heavy elements' by next to nothing, and Bi's in Bi₂Se₃ by over half.", "The gradients are those of the magnetic state, whose order, uneven filling of the orbitals or slight distortion can give a site a gradient or an asymmetry that the structure's symmetry forbids. Where it makes a site's atoms differ, the largest is given. An NQR line leaves out the hyperfine field of that order, which would split it."], "caution": "Some of these results are doubtful; see the notes after them.", "values": {"sites": {"Hf": {"Vzz_1e21_V_per_m2": 8.16, "asymmetry": 0.21, "isotope": "177Hf", "quadrupole_coupling_size_MHz": 665, "highest_NQR_line_MHz": 142}, "Ti": {"Vzz_1e21_V_per_m2": 4.87, "asymmetry": 0.46, "Vzz_axis": "towards a neighbouring Sn", "isotope": "49Ti", "quadrupole_coupling_size_MHz": 29.1, "highest_NQR_line_MHz": 6.09}, "Sn": {"Vzz_1e21_V_per_m2": 3.96, "asymmetry": 0.88}}}, "structure": {"cell": {"a": 6.445, "b": 9.85, "c": 4.841}, "sites": [["Hf", "4c", 0, 0.1257, 0.25], ["Ti", "8g", 0.2215, 0.4059, 0.25], ["Sn", "4c", 0, 0.6715, 0.25]], "relaxed_in": "r²SCAN", "starting_structure": "a calculated one, made by putting other elements into a structure from the Materials Project or the Crystallography Open Database and relaxing it with the learned potential PET-OMat"}, "ground_state": {"method": "r²SCAN", "program": "dft", "energy_above_hull_meV_per_atom": 0, "magnetic_order": "antiferromagnetic"}, "notes_on_the_results": {"notes": ["At Hf and Sn, a coarser mesh of k-points may change the gradient by up to a quarter, or by 0.04 × 10²¹ V/m² where it is small.", "Where the asymmetry is near 1, Vzz's sign and axis say little.", "The remaining notes are on the crystal's structure and ground state.", "Only some starts reach its moments, and DFT often gives such a metal moments that the real one lacks, so this one's may not be real."]}, "run_times": {"this_property": ["r²SCAN single point with electric field gradients, 2 runs (16 atoms, spin-polarised): 52 s (288 k-points) and 78 s (630 k-points) on 16 vCPUs (AMD EPYC)."]}}